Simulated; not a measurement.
{"formula": "PdCuAl2", "space_group": "P4/mmm", "property": "relaxed structure and formation energy", "method": {"name": "r²SCAN", "program": "dft", "known_error": "On alloys and other crystals with few anions or none in our tests, it missed measured formation enthalpies by 0.05 eV per atom and volumes by 1.5% on average. Its competing phases and elements may have used any of our builds. Put on one zero, their energies agreed within 0.13 meV per atom in nine of ten, but about one magnetic run in fifty ended in another state."}, "notes": ["A learned potential took the relaxation's first steps, and DFT finished it. No distortion of lower symmetry was looked for, except any that an order of spins or orbitals brings, so the crystal may be unstable against one.", "The hull is built from a list of measured and predicted phases of these elements, in the same method. Most of those were relaxed by a learned potential and then loosely by DFT, which in a few left the potential's cell as it was.", "In our tests the cohesive energies of 22 transition metals missed by 0.4 eV per atom on average, and a compound carries its elements' errors in proportion.", "The states at the Fermi level are averaged over about 0.1 eV.", "The formation energy is relative to fcc Pd (ferromagnetic in r²SCAN, unlike the real metal; the moments lower that metal by about 10 meV per Pd atom), fcc Cu and fcc Al."], "values": {"formation_energy_eV_per_atom": -0.57, "energy_above_hull_meV_per_atom": 19, "cohesive_energy_eV_per_atom": 4.36, "band_gap_eV": 0.0, "states_at_fermi_level_per_eV_per_atom": 0.2, "unenhanced_sommerfeld_coefficient_mJ_per_K2_per_mol_of_atoms": 0.46, "density_g_per_cm3": 6.84, "volume_Å3_per_atom": 13.6, "magnetic_order": "none", "dimensions_of_bonding": 3, "is_polar": false, "nearest_neighbours_Å": {"Cu–Al": 2.6, "Pd–Al": 2.6}, "neighbours": {"Pd": "8 Al at 2.60 Å, 4 Cu at 2.98 Å and 2 Pd at 3.07 Å", "Cu": "8 Al at 2.60 Å, 4 Pd at 2.98 Å and 2 Cu at 3.07 Å", "Al": "4 Pd at 2.60 Å, 4 Cu at 2.60 Å and 6 Al (4 at 2.98 and 2 at 3.07 Å)"}, "lowest_mixture_of_other_formulas": [{"formula": "Pd2Al3", "space_group": "P-3m1", "share_of_atoms": 0.625, "formation_energy_eV_per_atom": -0.804, "structure_is_from": "the Materials Project"}, {"formula": "Cu9Al4", "space_group": "P-43m", "share_of_atoms": 0.325, "formation_energy_eV_per_atom": -0.23, "structure_is_from": "the Materials Project"}, {"formula": "CuAl", "space_group": "C2/m", "share_of_atoms": 0.05, "formation_energy_eV_per_atom": -0.238, "structure_is_from": "the Materials Project"}], "energy_above_that_mixture_meV_per_atom": 19}, "structure": {"cell": {"a": 4.212, "c": 3.066}, "sites": [["Pd", "1a", 0, 0, 0], ["Cu", "1c", 0.5, 0.5, 0], ["Al", "2e", 0, 0.5, 0.5]], "relaxed_in": "r²SCAN", "before_relaxation": {"source": "a calculated one from the Alexandria database", "space_group": "P4/mmm", "cell": {"a": 4.185, "c": 3.196}, "sites": [["Pd", "1a", 0, 0, 0], ["Cu", "1c", 0.5, 0.5, 0], ["Al", "2e", 0, 0.5, 0.5]]}}, "notes_on_the_results": {"notes": ["Another structure of this formula, one from the Materials Project in space group Fm-3m, lies 3 meV per atom above the crystal, which counts as a tie, and has nearly the same volume.", "No lower state came from starting with parallel spins."]}, "run_times": {"relaxation_and_ground_state": ["The learned potential PET-MAD, first guess at the structure, which DFT may not use (4 atoms): 15 s on 4 vCPUs (Intel Xeon).", "r²SCAN single point, 4 runs (4 atoms): from 5 s (588 k-points, light settings) to 7 s (588 k-points, spin-polarised, light settings) on 4 vCPUs (AMD EPYC), summing to 25 s.", "r²SCAN relaxation (4 atoms, 686 k-points, 6 steps): 9 s on 4 vCPUs (AMD EPYC).", "r²SCAN relaxation (4 atoms, 3,630 k-points, 5 steps): 8 s on 16 vCPUs (AMD EPYC).", "r²SCAN single point with band energies (4 atoms, 784 k-points, bands at 354 k-points): 9 s on 4 vCPUs (AMD EPYC).", "Together these used 6.0 vCPU-minutes."]}}